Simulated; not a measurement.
{"formula": "MgTeO4", "space_group": "P2_1/c", "property": "orbital make-up of the electronic states", "method": {"name": "r²SCAN, with Löwdin's projections of the states", "program": "our DFT code", "known_error": "In our tests on 61 crystals, our DFT code and VASP agreed within 0.05 eV on a centre and 1 point on a share nine times in ten, but another choice of orbitals often changes a share by 10 to 60% of itself, and typically moves a centre by 0.1 eV, or by 0.3 for an early metal's d and 0.7 for a metal's p."}, "notes": ["Our DFT code projects the states on free atoms' orbitals, made orthogonal by Löwdin's method, and our own script averages over energy, so counts and shares are approximate.", "A shell's centre is the mean energy of the middle 80% of its filled states, over all its element's atoms, and its marks are the means around their 10% and 90% points. Its count includes its share of the bonds, so a formally empty shell has one too.", "What a shell has below the lowest energy that is counted, as in the 2s bands of N, O and F, is left out, so its count can be short.", "Energies are from the valence-band top, and states are counted down to −12 eV, or −17 for Te 5s. A shell may have gaps between its marks, so its centre is a mean and needn't be a level. Weight in a distant band can pull a mark far out, and the centre too.", "The shares of the highest filled and the lowest empty state are means over any states that are degenerate with them. Those within 0.3 eV can differ, since a flatter band nearby can outweigh that state.", "The rest of the states lies in shells that aren't named, such as most elements' outer s, or in no orbital, as between the atoms. Most metals' empty p shells aren't projected on, so their neighbours' counts and shares take in part of that weight.", "These states are calculated without spin–orbit coupling, which would split Te 5p.", "The remaining notes are on the crystal's structure and ground state.", "The gap in r²SCAN is typically 20 to 30% too narrow, by our tests."], "structure": {"cell": {"a": 5.581, "b": 4.675, "c": 5.561, "beta": 112.76}, "sites": [["Mg", "2a", 0, 0, 0], ["Te", "2d", 0.5, 0, 0.5], ["O", "4e", 0.1787, 0.1785, 0.3665], ["O", "4e", 0.3539, 0.7196, 0.6717]], "relaxed_in": "r²SCAN", "starting_structure": "a calculated one from the Alexandria database"}, "values": {"filled_shells": {"Te 5s": {"electrons_per_atom": 0.7, "centre_eV": -9.93, "lower_mark_eV": -11.2, "upper_mark_eV": -6.5}, "Te 5p": {"electrons_per_atom": 1.3, "centre_eV": -5.9, "lower_mark_eV": -8.4, "upper_mark_eV": -3.5}, "O 2p": {"electrons_per_atom": 5.1, "centre_eV": -2.72, "lower_mark_eV": -6.4, "upper_mark_eV": -0.8}}, "shares_within_0.3_eV_of_the_valence_band_top_percent": {"O 2p": 98, "the rest": 1}, "shares_within_0.3_eV_of_the_conduction_band_bottom_percent": {"O 2p": 41, "Te 5s": 30, "the rest": 28}, "shares_of_the_highest_filled_state_percent": {"O 2p": 99, "the rest": 1}, "shares_of_the_lowest_empty_state_percent": {"O 2p": 38, "Te 5s": 30, "the rest": 32}}, "ground_state": {"method": "r²SCAN", "program": "our DFT code", "energy_above_hull_meV_per_atom": 0, "magnetic_order": "none"}, "run_times": {"this_property": ["Our DFT code, r²SCAN single point with density of states (12 atoms, 150 k-points, 1,452-point k-mesh for the density of states): 19 s on 16 vCPUs (AMD EPYC)."]}}